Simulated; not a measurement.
{"formula": "Zn2Ti3O8", "space_group": "C2/m", "property": "Seebeck coefficient against doping and temperature", "of": {"carriers": "electrons"}, "method": {"name": "Boltzmann equation at a constant relaxation time, on r²SCAN's bands with spin–orbit coupling", "program": "The DFT code and BoltzTraP2 26.3.1", "known_error": "In our only tests with gaps over 1 eV in r²SCAN, on three oxides and TiCoSb, whose gaps reach 2.2 eV, it fell short of all 14 measured coefficients, typically by a third."}, "notes": ["BoltzTraP2 interpolated the bands from 255 k-points that symmetry leaves distinct, and misses further points near the edges by about 1 meV.", "Each mass is that of one parabolic band with as many electrons and the same conductivity or Seebeck coefficient.", "The values without an axis are for grains of all orientations side by side. In so low a symmetry the axes are the conductivity's principal ones, which are found anew at each doping and temperature.", "While one sign of carrier conducts, the coefficient depends on how the relaxation time changes with energy, and not on its length. The second set of values has scattering in proportion to the density of states, which in doped crystals missed measurements by more, nearly always falling short, and sometimes had the wrong sign.", "Doping only moves the Fermi level in the static crystal's bands, which is crude at 10²¹ per cm³. Phonon drag and polarons are left out, and whether the crystal can be so doped or so heated isn't calculated.", "The remaining notes are on the crystal's structure and ground state.", "The gap in r²SCAN is typically 20 to 30% too narrow, by our tests."], "caution": "Some of these results are doubtful; see the notes after them.", "values": {"net_doping_per_cm3": [1e+18, 1e+19, 1e+20, 1e+21], "seebeck_coefficient_microvolt_per_K": {"300 K": [-569, -372, -188, -68], "600 K": [-676, -478, -285, -125], "900 K": [-741, -543, -347, -170]}, "seebeck_coefficient_with_scattering_by_density_of_states_microvolt_per_K": {"300 K": [-506, -310, -130, -16], "600 K": [-600, -402, -210, -52], "900 K": [-660, -461, -266, -90]}, "seebeck_coefficient_by_axis_microvolt_per_K": {"best conducting": {"300 K": [-576, -380, -195, -78], "600 K": [-691, -494, -301, -141], "900 K": [-757, -559, -363, -183]}, "second": {"300 K": [-564, -367, -182, -56], "600 K": [-659, -461, -267, -98], "900 K": [-713, -514, -318, -135]}, "third": {"300 K": [-558, -360, -174, -42], "600 K": [-652, -455, -261, -106], "900 K": [-736, -538, -344, -186]}}, "conductivity_over_relaxation_time_1e18_per_ohm_m_s": {"300 K": [0.017, 0.17, 1.6, 13], "600 K": [0.014, 0.14, 1.4, 12], "900 K": [0.012, 0.12, 1.1, 9.9]}, "conductivity_over_relaxation_time_by_axis_1e18_per_ohm_m_s": {"best conducting": {"300 K": [0.026, 0.26, 2.5, 22], "600 K": [0.023, 0.23, 2.3, 21], "900 K": [0.021, 0.21, 2.1, 19]}, "second": {"300 K": [0.019, 0.19, 1.8, 13], "600 K": [0.015, 0.15, 1.4, 11], "900 K": [0.011, 0.11, 1.1, 8.3]}, "third": {"300 K": [0.006, 0.06, 0.56, 3.3], "600 K": [0.0043, 0.043, 0.41, 2.8], "900 K": [0.0033, 0.033, 0.32, 2.6]}}, "fermi_level_above_the_conduction_band_bottom_eV": {"300 K": [-0.11, -0.05, 0.03, 0.16], "600 K": [-0.28, -0.16, -0.03, 0.14], "900 K": [-0.48, -0.3, -0.11, 0.1]}, "conductivity_mass_in_electron_masses": {"300 K": [1.7, 1.7, 1.7, 2.2], "600 K": [2.0, 2.0, 2.0, 2.4], "900 K": [2.4, 2.4, 2.5, 2.8]}, "seebeck_mass_in_electron_masses": {"300 K": [1.8, 1.8, 1.9, 2.3], "600 K": [2.1, 2.1, 2.1, 2.4], "900 K": [2.3, 2.3, 2.3, 2.4]}, "highest_power_factor_over_relaxation_time_1e10_W_per_m_K2_s": {"300 K": 6.3, "600 K": 18, "900 K": 29}, "doping_at_that_power_factor_per_cm3": {"300 K": 3e+20, "600 K": 8e+20, "900 K": 1e+21}, "seebeck_coefficient_at_that_power_factor_microvolt_per_K": {"300 K": -125, "600 K": -136, "900 K": -170}, "gap_of_these_bands_eV": 2.72}, "structure": {"cell": {"a": 10.193, "b": 5.997, "c": 5.074, "beta": 111.5}, "sites": [["Zn", "4i", 0.3157, 0, 0.846], ["Ti", "2a", 0, 0, 0], ["Ti", "4h", 0, 0.2661, 0.5], ["O", "4i", 0.1112, 0, 0.7495], ["O", "4i", 0.3898, 0, 0.2744], ["O", "8j", 0.1062, 0.2319, 0.2573]], "relaxed_in": "r²SCAN", "starting_structure": "a calculated one from the Alexandria database"}, "ground_state": {"method": "r²SCAN", "program": "dft", "energy_above_hull_meV_per_atom": 47, "magnetic_order": "none"}, "notes_on_the_results": {"notes": ["The bands have a gap of 2.72 eV, against a gap of 2.72 eV without spin–orbit coupling.", "Within 0.3 eV of their bottom, the conduction bands have minima at Γ (one valley).", "The highest power factor is sought among the dopings of 10¹⁷ to 10²¹ per cm³ that give the coefficient the carriers' own sign, and leave the Fermi level within 0.5 eV of the gap. At 900 K it is still rising at one of those limits.", "The remaining notes are on the crystal's structure and ground state.", "The crystal lies 47 meV per atom above another structure of this formula, one from the Materials Project in space group P4_332."]}, "run_times": {"this_property": ["r²SCAN+SOC single point with band energies, 2 runs (13 atoms, 64 k-points): 19 s (bands at 84 k-points) and 32 s (bands at 211 k-points) on 16 vCPUs.", "BoltzTraP2, band interpolation and Boltzmann transport (13 atoms, 13 bands, 255 irreducible k-points): 6 s on 4 vCPUs (Intel Xeon).", "BoltzTraP2, band interpolation and search for valleys (13 atoms, 13 bands, 255 irreducible k-points): 2 s on 4 vCPUs (Intel Xeon).", "Together these used 14 vCPU-minutes."]}}